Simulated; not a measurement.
{"formula": "In3Ga9Al2", "space_group": "Immm", "property": "electric field gradients and quadrupole couplings", "method": {"name": "r²SCAN", "program": "dft", "known_error": "In our tests on 74 crystals, 83 quadrupole couplings of various elements lay typically 10% from the measured ones, and within 25% four times in five, though small ones can be far off."}, "notes": ["The gradients are for atoms at rest. Vzz is the tensor's principal value of largest size. A coupling is the size of eQVzz/h, for the isotope's tabulated quadrupole moment Q (Stone, IAEA, INDC(NDS)-0833, 2021). A site's number counts its element's sites in the structure's order.", "Spin–orbit coupling is left out, which can move the gradients at and beside In. In our tests it moved some heavy elements' by next to nothing, and Bi's in Bi₂Se₃ by over half."], "caution": "Some of these results are doubtful; see the notes after them.", "values": {"sites": {"In1": {"Vzz_1e21_V_per_m2": 4.8, "asymmetry": 0.56, "isotope": "115In", "quadrupole_coupling_size_MHz": 89.6, "highest_NQR_line_MHz": 14.6}, "In2": {"Vzz_1e21_V_per_m2": -1.56, "asymmetry": 0.07, "isotope": "115In", "quadrupole_coupling_size_MHz": 29.1, "highest_NQR_line_MHz": 4.84}, "Ga1": {"Vzz_1e21_V_per_m2": null}, "Ga2": {"Vzz_1e21_V_per_m2": 2.95, "asymmetry": 0.04, "isotope": "69Ga", "quadrupole_coupling_size_MHz": 12.2, "highest_NQR_line_MHz": 6.1}, "Ga3": {"Vzz_1e21_V_per_m2": -2.7, "asymmetry": 0.79, "isotope": "69Ga", "quadrupole_coupling_size_MHz": 11.1, "highest_NQR_line_MHz": 6.13}, "Al": {"Vzz_1e21_V_per_m2": 0.97, "asymmetry": 0.16, "Vzz_axis": "along b", "isotope": "27Al", "quadrupole_coupling_size_MHz": 3.42, "highest_NQR_line_MHz": 1.02}}}, "structure": {"cell": {"a": 4.116, "b": 10.842, "c": 12.369}, "sites": [["In", "2a", 0, 0, 0], ["In", "4i", 0, 0, 0.3165], ["Ga", "2d", 0.5, 0, 0.5], ["Ga", "8l", 0, 0.2841, 0.145], ["Ga", "8l", 0, 0.3796, 0.3423], ["Al", "4h", 0, 0.1982, 0.5]], "relaxed_in": "r²SCAN", "starting_structure": "a calculated one from the Alexandria database"}, "ground_state": {"method": "r²SCAN", "program": "dft", "energy_above_hull_meV_per_atom": 81, "magnetic_order": "none"}, "notes_on_the_results": {"notes": ["In 10²¹ V/m², Vzz comes out as −0.74 (asymmetry 0.51) at Ga1. That isn't given as a value, since it changes much with the k-points.", "By Löwdin's projections, Al's p orbital along the axis of Vzz holds 0.61 electrons, and the two across it 0.64 each on average. These counts move charge from anions to cations, so they compare only between sites with like neighbours, and to about 0.03 electron. In our tests an imbalance of under 0.2 electron followed the gradient poorly.", "At In1, In2, Ga2 and Ga3, a coarser mesh of k-points may change the gradient by up to a quarter, or by 0.04 × 10²¹ V/m² where it is small."]}, "run_times": {"this_property": ["r²SCAN single point with electric field gradients, 2 runs (14 atoms): 13 s (324 k-points) and 23 s (768 k-points) on 16 vCPUs (AMD EPYC).", "r²SCAN single point (14 atoms, 324 k-points): 16 s on 16 vCPUs (AMD EPYC).", "Together these used 14 vCPU-minutes."]}}